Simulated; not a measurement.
{"formula": "ZrCo8Zn3", "space_group": "P3m1", "property": "magnetocrystalline anisotropy and orbital moments", "method": {"name": "r²SCAN with spin–orbit coupling, in the projected form, by second variation, summed by tetrahedra, without the spins' canting", "program": "dft", "known_error": "On 20 ferromagnetic metals in our tests, given their measured structures and orders, it had the measured easy direction for 16 and the anisotropy constant within a factor of two for 10, but another order can reverse its sign. r²SCAN has no unique form for spins that can tilt. On 60 random magnets with small cells, in the DFT code but with smearing, older PAW data and coarser k-meshes, the spin–orbit part in its multicollinear form, which we trust less, differed from the projected form's by a median of 21%, and had the other sign for 6."}, "notes": ["The anisotropy field is 2K/M, the magnetic hardness is √(K/μ₀M²), and the bound on the energy product is for a coercivity as large as that field.", "The anisotropy is for 0 K, and includes the dipolar energy. We haven't tested the orbital moments against measurements.", "An element's sites are numbered as they come in the structure.", "The remaining notes are on the crystal's structure and ground state.", "r²SCAN puts the magnetic metals Cr, Fe and Co too low in energy beside many of their compounds, so one that has been made can seem unstable, most of all where that element is among its competing phases.", "r²SCAN can give a metal moments that are too large, or that the real one lacks, and can choose the wrong order."], "values": {"anisotropy_constant_MJ_per_m3": 1.26, "anisotropy_energy_meV_per_magnetic_atom": 0.15, "easy_axis": "c", "direction_is_clear_of_the_k_point_error": true, "anisotropy_field_T": 3.3, "magnetic_hardness_parameter": 1.31, "bound_on_the_energy_product_kJ_per_m3": 183, "spin_magnetisation_T": 0.96, "orbital_moments_μB": {"spins along c": {"Zr": -0.019, "Co1": 0.11, "Co2": 0.095, "Co3": 0.086, "Co4": 0.086}, "spins along a": {"Zr": -0.017, "Co1": 0.085, "Co2": 0.075, "Co3": 0.08, "Co4": 0.083}}}, "structure": {"cell": {"a": 4.747, "c": 7.734}, "sites": [["Zr", "1a", 0, 0, 0], ["Co", "1b", "1/3", "2/3", 0.0659], ["Co", "1b", "1/3", "2/3", 0.5702], ["Co", "3d", 0.1642, 0.8358, 0.3198], ["Co", "3d", 0.5046, 0.4954, 0.8104], ["Zn", "1a", 0, 0, 0.6189], ["Zn", "1c", "2/3", "1/3", 0.1417], ["Zn", "1c", "2/3", "1/3", 0.506]], "relaxed_in": "r²SCAN", "starting_structure": "a calculated one from the Alexandria database"}, "ground_state": {"method": "r²SCAN", "program": "dft", "energy_above_hull_meV_per_atom": 87, "magnetic_order": "ferromagnetic"}, "notes_on_the_results": {"notes": ["Spin–orbit coupling is added to the collinear state by second variation. In r²SCAN the spin moments within atomic spheres are Zr −0.38, Co1 1.70, Co2 1.91, Co3 1.84, Co4 1.69, Zn1 −0.05, Zn2 −0.06, Zn3 −0.07 μB. The magnetic atoms are taken to be those of Co1, Co2, Co3 and Co4.", "The easy axis is c. Spins at right angles to it, along a, cost 0.149 meV per magnetic atom more, so K = 1.26 MJ/m³, to within about 0.05 from the k-points and how they are summed.", "In meV per magnetic atom, the energy along a less that along c is made of +0.138 from spin–orbit coupling in second variation with smearing, +0.012 from removing the smearing and −0.001 from the dipolar fields between the atoms (without a sample's shape). Half the change in each element's spin–orbit energy is Zr −0.002, Co +0.136, Zn +0.002. That splits what two elements cause together equally between them, and would add up to the first part if second order were exact.", "Orbital moments are means over a site's atoms, projected on orthogonalised (Löwdin) atomic orbitals, in second variation, and positive where parallel to the atom's spin.", "The dipolar part is summed over the spin density of the run without spin–orbit coupling. It leaves out each atom's field on itself, taking an atom to be all the points that lie nearest to it.", "In its projected form, r²SCAN sees the spin density only along the direction that is being tested, so a tilt of the spins away from that direction has no exchange field. Symmetry lets the spins cant when they lie along some of these directions. The projected form leaves out the energy of that canting, which can exceed the whole anisotropy, and reverse its sign.", "The finest k-mesh has 2,304 points. The directions' energies are summed on it by tetrahedra, which have no smearing but converge more slowly with the k-mesh. The density, the spin and orbital moments and the elements' shares have a Gaussian smearing of 0.1 eV. The PAW data and the cutoff, of 561 eV, are the defaults of the DFT code."]}, "run_times": {"this_property": ["r²SCAN single point (12 atoms, 288 k-points, spin-polarised): 2.8 min on 4 vCPUs (Intel Xeon).", "NumPy and SciPy, dipolar sum over the spin density: 12 s on 4 vCPUs (Intel Xeon).", "r²SCAN single point with force-theorem magnetic anisotropy, continued from the converged state (12 atoms, 288 k-points, 2,304-point k-mesh for the non-self-consistent bands, spin-polarised): 23 min on 4 vCPUs (Intel Xeon).", "Together these used 1.7 vCPU-hours."]}}